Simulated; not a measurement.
{"formula": "Pd2OF3", "space_group": "Pm", "property": "band gap", "method": {"name": "HSE06, without phonons or spin–orbit coupling", "program": "dft", "known_error": "In our one test on a magnet of a 4d or 5d metal HSE06's gap was about 2 eV wider than the measured one, and in 44 magnetic insulators of 3d metals it missed by 0.7 eV on average."}, "notes": ["Whether the gap is direct is judged in the zone of the magnetic cell, which is twice as large as the crystal's primitive cell and folds its bands.", "The remaining notes are on the crystal's structure and ground state.", "Without a U, r²SCAN can turn an insulating oxide or halide with moments into a metal.", "r²SCAN can give a metal moments that are too large, or that the real one lacks, and can choose the wrong order."], "structure": {"cell": {"a": 4.905, "b": 3.14, "c": 5.038, "beta": 95.04}, "sites": [["Pd", "1a", 0, 0, 0], ["Pd", "1b", 0.4685, 0.5, 0.4703], ["O", "1a", 0.2393, 0, 0.3447], ["F", "1a", 0.713, 0, 0.6449], ["F", "1b", 0.2241, 0.5, 0.8239], ["F", "1b", 0.7553, 0.5, 0.1593]], "relaxed_in": "r²SCAN", "starting_structure": "a calculated one from the Open Quantum Materials Database"}, "values": {"band_gap_eV": 0.83, "gap_type": "indirect", "least_direct_gap_eV": 1.22}, "ground_state": {"method": "r²SCAN", "program": "dft", "energy_above_hull_meV_per_atom": 72, "band_gap_eV": 0.0, "magnetic_order": "antiferromagnetic"}, "notes_on_the_results": {"notes": ["The structure was relaxed as a metal's, since r²SCAN leaves it no gap."]}, "run_times": {"this_property": ["HSE06 single point with band energies (12 atoms, 108 k-points, bands at 6 k-points, spin-polarised): 69 s on 16 vCPUs (AMD EPYC).", "PBEsol+U single point, 5 runs (12 atoms, 20 k-points, spin-polarised): 6 to 10 s each on 4 vCPUs (AMD EPYC), summing to 43 s.", "PBEsol+U search for the lowest filling of the orbitals (12 atoms, 20 k-points, spin-polarised, light settings): 13 s on 4 vCPUs (AMD EPYC).", "PBEsol+U single point (12 atoms, 20 k-points, spin-polarised): 9 s on 4 vCPUs (AMD EPYC).", "HSE06 single point with band energies (12 atoms, 108 k-points, bands at 6 k-points, spin-polarised): 5.9 min on 16 vCPUs (AMD EPYC).", "Together these used 2.0 vCPU-hours."]}}